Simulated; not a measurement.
{"material": "P6₃/mcm Ti₅Si₃(0001) on R-3m Bi₄Se₃(0001)", "family": "joints between two conductors", "design": {"substrate": "Bi4Se3", "film": "Ti5Si3", "fit": 1}, "method": "One abrupt interface between two stoichiometric slabs in vacuum, at 0 K, with the film strained to the substrate. Indices are on the axes of each space group's standard setting. Each crystal was relaxed beforehand in r²SCAN+rVV10 in VASP. The learned potential PET-MAD ranked its faces and endings, and with D3 chose the arrangement, and but for magnetic metals and some other magnets set the film's thinning and inner displacements and each slab's far face, which DFT holds as they are. r²SCAN+rVV10 in our DFT code (PAW, 480 eV, dipole correction) relaxed up to 6 Å on each side of the interface, and the same atoms of each slab alone, for up to three pairs of endings. The values are those of the pair with the highest work of separation less the cost of its two cuts, which is the potential's less what the bare slabs gain in DFT.", "check_against_measurements": {"summary": "The works were compared with published values for 30 pairs. The 6 pairs of solid elements, whose values rest on estimated surface energies, were 0.27 J/m² off (root mean square), but the 24 of a metal on a carbide, nitride or boride, mostly measured as liquid drops and then raised by 28% (the median by which the solid metals' calculated surface energies exceed their liquids' measured surface tensions), were 1.3 J/m² too high on average, and their differences hardly beat predicting none (1.15 against 1.26 J/m²). The work functions of 41 faces, nearly all of elements, were 0.31 eV off, and 0.11 eV too low on average. Works between other compounds, and the distance, are unchecked. About a fifth of the library was added after this comparison: most of its magnets, ordered alloys and semimetals, every crystal of over 24 atoms, and those with Pr, Nd or a noble gas.", "properties": {"work of separation": {"bar": "missed, with an error in a change of 1.18 J/m², against a bar of 0.45 and 1.44 for predicting no change", "least_change_taken_as_resolved": "1.45 J/m²"}, "contact potential": {"bar": "missed, with an error in a change of 0.41 eV, against a bar of 0.30 and 0.82 for predicting no change", "least_change_taken_as_resolved": "0.45 eV"}}}, "warnings": ["Nothing tests how far the two crystals would react in time, or whether this interface could be grown. Other faces, endings or oxygen contents can give very different values."], "caution": "Some of these results are doubtful; see the notes after them.", "substrate": {"formula": "Bi4Se3", "space_group": "R-3m", "lattice_lengths_A": [4.275, 4.275, 40.73], "face": "(0001)", "cells_in_the_ending": 1, "outer_planes_before_relaxing": "Se, Bi at 1.5 Å", "on_the_relaxed_bare_face": "each element's outermost atom lies at a depth of 0.0 Å for Se and 1.5 Å for Bi", "bare_work_function_eV": 4.96}, "film": {"formula": "Ti5Si3", "space_group": "P6_3/mcm", "lattice_lengths_A": [7.44, 7.44, 5.104], "face": "(0001)", "cells_in_the_ending": 1, "outer_planes_before_relaxing": "Ti₂, Ti₃Si₃ at 1.3 Å, Ti₂ at 2.6 Å", "on_the_relaxed_bare_face": "each element's outermost atom lies at a depth of 0.0 Å for Ti and 1.2 Å for Si", "note": "The lattice lengths are the unstrained crystal's, and the bare levels the strained film's.", "bare_work_function_eV": 2.89}, "fit": "1 cell of Ti₅Si₃(0001) on 3 of Bi₄Se₃(0001), with [11-20] along [10-10], in 47.5 Å² and 61 atoms; the film is strained by −0.5% and −0.5% in the plane and +0.3% along its normal", "values": {"work_of_separation_J_per_m2": 2.28, "shortest_distance_across_A": 2.53, "contact_potential_eV": -2.07}, "standard_errors": {}, "definitions": {"work_of_separation_J_per_m2": "The energy to part the interface into two relaxed slabs, with the film still strained.", "shortest_distance_across_A": "The shortest distance between an atom of the substrate and one of the film.", "contact_potential_eV": "The film's work function less the substrate's, on the bare faces that join."}, "search": ["the learned potential PET-MAD, with D3's dispersion, relaxed 96 placings of 6 pairs of endings, and has a work of separation of 2.57 J/m² for this one", "Bi₄Se₃ ends, before relaxing and in one cell of its face, in Se, Bi at 1.5 Å", "Ti₅Si₃ ends, before relaxing and in one cell of its face, in Ti₂, Ti₃Si₃ at 1.3 Å, Ti₂ at 2.6 Å"], "other_endings": ["in the same DFT with Bi₄Se₃ ending in Bi, Bi at 1.7 Å, which ranks 0.46 J/m² behind: contact potential −1.53 eV and work of separation 1.82 J/m², with a bare work function of 4.42 eV for Bi₄Se₃ and Ti–Bi nearest across (its joined cell's furthest atom, of Bi, moved 0.47 Å; less sure, for a slab that may have changed form)", "in the same DFT with Ti₅Si₃ ending in Ti, Ti₃Si₃ at 1.3 Å, Ti₂ at 2.6 Å (the cut goes through a plane of Ti₂, and leaves it partly filled, with Ti), which ranks 0.70 J/m² behind: contact potential −1.73 eV and work of separation 1.61 J/m², with a bare work function of 3.23 eV for Ti₅Si₃ and Ti–Se nearest across (its joined cell's furthest atom, of Bi, moved 0.32 Å)"], "bonding": "shortest distance across 2.53 Å (Ti–Se, the film's atom first); contacts within 1.17 times their covalent radii and 0.7 Å of both atoms' shortest: Ti–Se 19.0 per nm² at 2.53–2.65 Å, Ti–Bi 4.2 per nm² at 3.25–3.26 Å", "structure": {"cell_A": [[0.0, 7.404, 0.0], [-6.412, -3.702, 0.0], [0.0, 0.0, 38.4]], "symbols": "Bi Bi Se Bi Se Bi Se Bi Bi Se Bi Se Bi Se Bi Bi Se Bi Se Bi Se Ti Ti Ti Si Si Si Ti Ti Ti Ti Ti Si Si Si Ti Ti Ti Ti Ti Si Si Si Ti Ti Ti Ti Ti Si Si Si Ti Ti Ti Ti Ti Si Si Si Ti Ti", "substrate_atoms": 21, "positions_from_the_learned_potential_A": [[-2.14, 1.23, 7.08], [-6.41, 3.7, 8.83], [-4.27, 2.47, 11.43], [-2.14, 1.23, 12.93], [-4.27, -0.09, 14.71], [-4.28, 3.13, 16.67], [-2.06, 3.05, 18.75], [-4.27, 4.94, 7.08], [-2.14, 3.7, 8.83], [-6.41, -1.23, 11.43], [-4.27, 4.94, 12.93], [-0.0, 0.07, 14.79], [-0.01, 4.34, 16.87], [-4.37, -0.65, 18.75], [-6.41, 1.23, 7.08], [-4.27, 0.0, 8.83], [-2.14, -1.23, 11.43], [-6.41, 1.23, 12.93], [-2.14, 3.62, 14.72], [-2.14, -0.57, 16.67], [-0.01, 6.83, 18.88], [-4.86, -0.3, 31.21], [-0.01, 6.11, 31.22], [-1.58, 3.41, 31.22], [-2.51, 5.75, 31.32], [-0.01, 1.42, 31.31], [-3.93, 2.05, 31.31], [-4.29, 4.31, 30.24], [-2.15, 0.61, 30.24], [-1.6, 5.23, 28.79], [-0.01, 2.48, 28.79], [-4.83, 1.52, 28.79], [-3.89, -0.85, 28.82], [-0.01, 7.23, 28.83], [-2.54, 2.85, 28.82], [-2.15, 0.61, 27.55], [-4.29, 4.31, 27.55], [-4.82, -0.32, 26.27], [-0.01, 6.16, 26.27], [-1.61, 3.39, 26.27], [-2.53, 5.76, 26.27], [-0.01, 1.4, 26.27], [-3.91, 2.06, 26.27], [-4.28, 4.31, 24.99], [-2.15, 0.61, 24.99], [-1.61, 5.23, 23.73], [-0.01, 2.48, 23.73], [-4.82, 1.53, 23.73], [-3.89, -0.85, 23.7], [-0.01, 7.23, 23.71], [-2.54, 2.85, 23.69], [-2.14, 0.6, 22.37], [-4.29, 4.31, 22.36], [-4.85, -0.31, 21.25], [-0.01, 6.12, 21.29], [-1.58, 3.39, 21.25], [-2.53, 5.76, 21.22], [-0.01, 1.4, 21.22], [-3.9, 2.06, 21.22], [-4.23, 4.3, 19.64], [-2.2, 0.6, 19.64]], "relaxed_positions_A": [[-2.14, 1.23, 7.08], [-6.41, 3.7, 8.83], [-4.27, 2.47, 11.43], [-2.14, 1.23, 12.93], [-4.25, -0.1, 14.73], [-4.3, 3.18, 16.64], [-2.11, 3.02, 18.75], [-4.27, 4.94, 7.08], [-2.14, 3.7, 8.83], [-6.41, -1.23, 11.43], [-4.27, 4.94, 12.93], [-0.0, 0.1, 14.79], [0.0, 4.43, 16.9], [-4.31, -0.68, 18.75], [-6.41, 1.23, 7.08], [-4.27, 0.0, 8.83], [-2.14, -1.23, 11.43], [-6.41, 1.23, 12.93], [-2.16, 3.6, 14.72], [-2.12, -0.52, 16.64], [-0.01, 6.84, 18.88], [-4.86, -0.29, 31.25], [-0.01, 6.12, 31.26], [-1.57, 3.41, 31.26], [-2.51, 5.76, 31.36], [-0.01, 1.43, 31.35], [-3.92, 2.05, 31.36], [-4.28, 4.32, 30.28], [-2.15, 0.61, 30.28], [-1.6, 5.23, 28.83], [-0.01, 2.48, 28.83], [-4.83, 1.53, 28.83], [-3.89, -0.85, 28.86], [-0.01, 7.24, 28.87], [-2.54, 2.85, 28.87], [-2.14, 0.61, 27.59], [-4.28, 4.31, 27.59], [-4.82, -0.32, 26.31], [-0.0, 6.16, 26.31], [-1.61, 3.39, 26.31], [-2.52, 5.77, 26.31], [-0.01, 1.41, 26.31], [-3.9, 2.06, 26.31], [-4.28, 4.32, 25.02], [-2.14, 0.61, 25.02], [-1.6, 5.23, 23.78], [-0.01, 2.48, 23.78], [-4.83, 1.53, 23.78], [-3.88, -0.85, 23.74], [-0.01, 7.25, 23.74], [-2.54, 2.85, 23.74], [-2.14, 0.61, 22.4], [-4.28, 4.31, 22.39], [-4.82, -0.31, 21.27], [-0.01, 6.14, 21.31], [-1.6, 3.4, 21.28], [-2.51, 5.76, 21.27], [-0.01, 1.42, 21.28], [-3.91, 2.06, 21.27], [-4.24, 4.31, 19.69], [-2.19, 0.61, 19.69]], "largest_force_eV_per_A": 0.02}, "notes_on_the_results": {"warnings": ["Bi₄Se₃ has few states at its Fermi level, which its faces, strain or doping can therefore move, and it's calculated without spin–orbit coupling.", "The joined cell has rearranged, moving an atom of Se in Bi₄Se₃ by 2.0 Å, and another search could end elsewhere.", "In the joined cell, through much of the slab of Bi₄Se₃, some distances between neighbours have changed by about 0.7 Å beyond any strain, so it may no longer have the structure that is named."]}, "run_times": ["structure search with the learned potential PET-MAD and D3 (61 atoms): 201 s on 16 vCPUs (AMD EPYC).", "r²SCAN+rVV10 relaxation of a slab in our DFT code, 7 runs (21 to 61 atoms): 29 to 307 s each on 16 vCPUs (AMD EPYC, Intel Xeon).", "r²SCAN+rVV10 single point of a slab in our DFT code, 3 runs (61 atoms): 111 to 256 s each on 60 vCPUs (AMD EPYC).", "r²SCAN+rVV10 single point of a slab in our DFT code, 4 runs (21 to 40 atoms): 32 to 446 s each on 16 vCPUs (AMD EPYC, Intel Xeon)."]}